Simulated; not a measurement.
{"formula": "C5H5AgClN3O3", "space_group": "P2_12_12", "property": "point defect", "of": {"defect": "F on O's site", "site": ["O", "4c", 0.1268, 0.3969, 0.5315]}, "method": {"name": "r²SCAN+rVV10 supercell at one k-point, searched from several starting structures in PBEsol, corrected for its size, and set against HSE06's band edges", "program": "VASP 6.6.1, with our DFT code for the band edges and the permittivity, and pydefect 0.10.1 for the correction"}, "notes": ["Charges from +3 to −1 were calculated, in a supercell of 144 atoms whose images lie 11.2 Å apart. There, at one mean-value k-point, away from Γ, VASP relaxed 17 defect structures with PBEsol, and then, with r²SCAN+rVV10, the best at each charge that the defect held. A relaxation stops, often at its first step in the second functional, once it is predicted to gain under 4 meV more in the first or 8 meV in the second, and that gain is counted. One that runs out of steps may have up to 50 meV left. The size correction (after Kumagai and Oba) uses a static permittivity taken as 4.1 to 4.6 by axis. In our DFT code's perturbation theory with r²SCAN a polar vibration is too near zero in frequency to fix the permittivity, and that vibration is taken as real and very soft. Of three sites it is on the one that is lowest at a charge of +1, by 0.04 and 0.21 eV in PBEsol. Its other charges were started only there, and on another site its levels may differ.", "The remaining notes are on the crystal's structure and ground state.", "r²SCAN+rVV10 puts Cu's and Ag's filled d levels too high, so such a compound's gap is typically 0.6 to 1.1 eV too narrow, and can close."], "caution": "Some of these results are doubtful; see the notes after them.", "structure": {"cell": {"a": 7.677, "b": 13.062, "c": 8.171}, "sites": [["Ag", "4c", 0.1007, 0.2337, 0.2965], ["C", "4c", 0.085, 0.6528, 0.009], ["C", "4c", 0.1618, 0.5817, 0.2548], ["C", "4c", 0.1869, 0.5847, 0.9178], ["C", "4c", 0.2238, 0.0101, 0.9927], ["C", "4c", 0.2357, 0.0094, 0.8235], ["O", "4c", 0.1268, 0.3969, 0.5315], ["O", "4c", 0.1245, 0.9058, 0.3423], ["O", "4c", 0.1791, 0.7773, 0.5021], ["N", "4c", 0.0718, 0.6521, 0.1702], ["N", "4c", 0.2061, 0.5954, 0.7494], ["N", "4c", 0.2272, 0.86, 0.4376], ["H", "4c", 0.0949, 0.6162, 0.6902], ["H", "4c", 0.1461, 0.5834, 0.3861], ["H", "4c", 0.1465, 0.9537, 0.0575], ["H", "4c", 0.1678, 0.9517, 0.7526], ["H", "4c", 0.2599, 0.5314, 0.698], ["Cl", "4c", 0.0298, 0.2536, 0.9042]], "relaxed_in": "r²SCAN+rVV10", "starting_structure": "a measured one from the Crystallography Open Database"}, "values": {"host_band_gap_eV": 3.72, "stable_charges": [1, 0, -1], "transition_levels": [{"charges": "+1/0", "above_valence_band_eV": 0.24, "below_conduction_band_eV": 3.48}, {"charges": "0/-1", "above_valence_band_eV": 1.23, "below_conduction_band_eV": 2.49}], "formation_energy_with_fermi_level_at_valence_band_top_eV": {"+1": 0.52, "0": 0.76, "-1": 1.99}, "formation_energy_with_fermi_level_in_mid_gap_eV": 0.13, "growth_for_these_energies": {"chemical_potentials_from_elements_at_0_K_eV": {"F": -2.94, "O": -2.08}, "in_equilibrium_with": ["the phases into which the crystal would decompose, in its place", "elemental Ag", "elemental C", "solid AgCl from the Materials Project", "solid CO₂ from the Materials Project", "solid NH₄Cl from the Materials Project", "solid C₃H₃O₃N₃ from the Materials Project", "solid NH₄HF₂ from the Materials Project"]}, "unpaired_electrons": {"+1": 0, "0": 1, "-1": 0}, "capture_of_a_carrier": {"charge_before": 0, "captures": "electron", "zero_phonon_line_eV": 2.49, "relaxation_energy_eV": 1.02, "mean_phonon_energy_meV": 101, "huang_rhys_factor": null, "classical_barrier_to_nonradiative_capture_eV": 0.53, "emission_peak_if_radiative_eV": 1.47, "emission_width_at_300_K_eV": 0.77}}, "ground_state": {"method": "r²SCAN+rVV10", "program": "our DFT code", "energy_above_hull_meV_per_atom": 459, "magnetic_order": "none"}, "notes_on_the_results": {"notes": ["Aligned by the mean electrostatic potential, HSE06's valence-band top lies 0.61 eV below r²SCAN+rVV10's, and its conduction-band bottom 0.43 eV above r²SCAN+rVV10's, whose gap is 2.68 eV with the supercell's settings. Unless it is said below, a deep level stays put while those edges move, so its depth changes by that edge's shift.", "At a charge of +1, it has 1 N at 1.53 Å, where O had 1 N at 1.25 Å, and lies 0.4 Å off the site, and 2 O atoms have moved 0.7 to 0.8 Å off their sites. At a charge of 0, with one unpaired electron and 63% of the atoms' spin on one N and two O, it has 2 H at 1.60 Å, where O had 1 N at 1.25 Å (of which 1 N is now 2.25 Å away), and lies 0.6 Å off the site, and one O atom has moved 0.9 Å away from the defect's site. At a charge of −1, it has 1 H at 1.20 Å, where O had 1 N at 1.25 Å (of which 1 N is now 2.77 Å away), and lies 1.1 Å off the site, and one N atom has moved 1.0 Å off its site.", "By these energies the crystal can't form from Cl₂, H₂, N₂ and O₂ at 1000 K and 1 bar (−1.20 eV for Cl, −0.71 eV for H, −1.03 eV for N and −1.10 eV for O), so, of the growths that its competing phases allow, the one that needs the least of those gases is taken, whether or not it is the best. These energies put the crystal 459 meV per atom above its competing phases of other formulas, so it is taken as level with them, which narrows the chemical potentials' range or fixes them.", "At a charge of 0 the defect can capture an electron from the conduction-band bottom, which frees 2.49 eV. The atoms then move, by 14.5 amu^½ Å in mass-weighted distance, and give 1.02 eV to phonons, so the emission peaks at 1.47 eV. Of that relaxation, 0.16 eV is the correction for the cell's size, mostly for the ions' polarisation beyond it. The motion and its forces are only those within the cell. By the forces that set off that motion, the phonons' mean energy is 101 meV, and so the Huang–Rhys factor is 10. That makes the band 0.75 eV wide at half its height in the cold, and 0.77 eV at 300 K. The two states' parabolas cross 0.53 eV up, which is the classical barrier to capture without light. Any error in HSE06's gap passes into these energies. Stiff modes rule the phonons' mean energy, and far softer ones the atoms' motion, so that Huang–Rhys factor can't be trusted. The electron is taken from its band's edge, though by this method it first traps itself in this crystal, by perhaps 0.26 eV, which would lower the zero-phonon line by as much. In our tests in GaN, this method's emission peaks were 0.15 to 0.9 eV too low.", "With the Fermi level less than 1.73 eV below the conduction-band bottom its energy is below zero, so it would form until it had pushed the Fermi level back. No growth is in equilibrium with so unstable a crystal. Its own atoms' chemical potentials are on average 0.46 eV higher than those that are used, and one element's may be many times that, which would shift the formation energies, but not the levels.", "The level (+1/0) lies inside r²SCAN's own valence band, and would leave the gap if it moved with that edge to HSE06's. By this method, the last hole at a charge of +1 is bound hardly more deeply, if at all, than one that traps itself in the perfect crystal, which gains 0.68 eV with its self-interaction avoided. So it may belong or pass to the host, and that charge may not be stable. Only the nearest neighbours are listed, so longer bonds may be left out. HSE06 often makes so wide a gap too narrow, by a few tenths of an eV or, in the widest, by over 2 eV, so levels may lie further from one edge or both than is given, and one just inside the true gap may be missed. The edges' error also passes into the formation energies of charged states, and of those with a shallow or localised carrier.", "The remaining notes are on the crystal's structure and ground state.", "Its volume ends 5% smaller than in the measured structure from which it began. The calculation leaves out thermal and zero-point expansion."], "on_the_method": {"known_error": "Twenty donors' levels were 0.15 eV from measured ones on average, but the seven deeper than 0.1 eV were 0.4 off and the worst 1.4; formation energies were 0.5 eV off for Schottky and Frenkel pairs, nearly all in halides, and a like calculation of neutral oxygen vacancies was 0.8 eV off."}}, "run_times": {"this_property": ["Our DFT code, r²SCAN single point, 2 runs (72 atoms): 15 s (18 k-points) and 33 s (75 k-points) on 16 vCPUs (AMD EPYC).", "Our DFT code, r²SCAN single point with band energies, 4 runs (72 atoms): from 19 s (18 k-points, bands at 7 k-points) to 28 s (18 k-points, bands at 20 k-points) on 16 vCPUs (AMD EPYC), summing to 1.7 min.", "Our DFT code, HSE06 single point with band energies (72 atoms, 8 k-points, bands at 3 k-points): 4.2 min on 32 vCPUs (AMD EPYC).", "Our DFT code, r²SCAN DFPT Γ-point phonons, permittivity and Born charges with their ground state (72 atoms, 18 k-points, further k-points of its own for the field's response): 9.2 min on 16 vCPUs (AMD EPYC).", "pydefect, finite-size charge corrections, 20 runs: 2 to 4 s each on 4 vCPUs, summing to 57 s.", "Its runs, timed or not, include those on the perfect crystal, and any on an element, but not those behind its hull of competing phases."]}}